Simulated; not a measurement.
{"formula": "Li3Mn2FeO6", "space_group": "C2/m", "property": "band gap", "method": {"name": "HSE06, without phonons or spin–orbit coupling", "program": "dft", "known_error": "In our tests on 44 magnetic insulators of 3d metals, HSE06 missed the measured gap, mostly an edge of absorption, by 0.7 eV on average, and was usually too wide."}, "notes": ["Whether the gap is direct is judged in the zone of the magnetic cell, which is twice as large as the crystal's primitive cell and folds its bands.", "The remaining notes are on the crystal's structure and ground state.", "r²SCAN+U can choose the wrong magnetic order, or give one to a crystal that really has none."], "values": {"band_gap_eV": 2.01, "gap_type": "direct", "least_direct_gap_eV": 2.01, "sizes_of_the_largest_moments_within_atomic_spheres_μB": {"Fe": 3.96, "Mn": 3.29, "O": 0.2}}, "structure": {"cell": {"a": 12.466, "b": 3.022, "c": 5.983, "beta": 104.14}, "sites": [["Li", "2a", 0, 0, 0], ["Li", "4i", 0.3301, 0, 0.6616], ["Mn", "4i", 0.3311, 0, 0.1686], ["Fe", "2c", 0, 0, 0.5], ["O", "4i", 0.1624, 0, 0.5892], ["O", "4i", 0.1748, 0, 0.079], ["O", "4i", 0.4897, 0, 0.2568]], "relaxed_in": "r²SCAN+U (U = 1.7 eV on Mn and 2.5 eV on Fe)", "starting_structure": "a calculated one from the Materials Project"}, "ground_state": {"method": "r²SCAN+U", "program": "dft", "energy_above_hull_meV_per_atom": 43, "band_gap_eV": 0.92, "magnetic_order": "antiferromagnetic"}, "run_times": {"this_property": ["HSE06 single point with band energies (24 atoms, 40 k-points, bands at 7 k-points, spin-polarised): 54 s on 16 vCPUs (Intel Xeon)."]}}